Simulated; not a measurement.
{"formula": "POBr3", "space_group": "Pnma", "property": "refractive index and optical absorption", "method": {"name": "r²SCAN+rVV10 by independent particles, moved to HSE06's gap, without excitons, local fields, phonons or spin–orbit coupling", "program": "dft", "known_error": "In our tests on three crystals of molecules or rare-gas atoms the refractive index was 6 to 9% too high, partly because their relaxed cells are denser than the measured ones."}, "notes": ["Local fields, which are strong in a molecule or a molecular ion, would lower the index most along its bonds, and can halve the birefringence.", "The onsets rest on HSE06's gap, which is too narrow in such crystals, and leave out excitons, which lower a real edge and so take back much of that error, or reverse it. In our two tests, that gap lay 0.3 and 0.4 eV above the measured edge of absorption.", "Coordinates of k are in the reciprocal axes of the conventional cell.", "The remaining notes are on the crystal's structure and ground state.", "In a crystal of molecules, the gap in r²SCAN+rVV10 was typically 35 to 45% narrower than by G₀W₀ in our tests."], "values": {"refractive_index_at_long_wavelengths": 1.84, "electronic_permittivity": 3.39, "refractive_index_at_589_nm": 1.88, "refractive_index_at_589_nm_by_polarisation": {"along a": 1.8, "along b": 1.93, "along c": 1.91}, "birefringence_at_long_wavelengths": 0.112, "birefringence_at_589_nm": 0.127, "abbe_number": 30, "onset_of_direct_absorption_at_1_per_μm_eV": 4.68, "onset_above_band_gap_eV": 0.29, "onset_of_direct_absorption_at_10_per_μm_eV": 5.09, "direct_absorption_at_589_nm_per_μm": 0, "efficiency_of_an_ideal_solar_cell_0.5_μm_thick_by_direct_absorption_percent": 0.0}, "structure": {"cell": {"a": 9.136, "b": 9.71, "c": 6.142}, "sites": [["P", "4c", 0.1954, 0.25, 0.1317], ["O", "4c", 0.3406, 0.25, 0.0292], ["Br", "4c", 0.0185, 0.25, 0.8949], ["Br", "8d", 0.1573, 0.0716, 0.3389]], "relaxed_in": "r²SCAN+rVV10", "starting_structure": "a calculated one from the Materials Project"}, "ground_state": {"method": "r²SCAN+rVV10", "program": "dft", "energy_above_hull_meV_per_atom": 3, "magnetic_order": "none"}, "notes_on_the_results": {"notes": ["Every transition is moved up by 0.88 eV, which makes the least direct gap 4.44 eV, as in HSE06. The band gap in HSE06 is 4.39 eV, and without phonons nothing is absorbed between the two.", "The transition across r²SCAN+rVV10's least direct gap, at a point near k = (0, 0, 0.33), is forbidden or nearly so: its Kane energy 2|p|²/m is under 0.01 eV. The first transition at that point whose mean Kane energy is 1 eV or more lies 1.49 eV higher.", "Some polarisation reaches 1 per μm at 4.65 eV, and at 4.78 eV all of them do, a spread of 0.12 eV. By axis, it is first reached at 4.78 eV along a, 4.69 eV along b and 4.65 eV along c.", "Up to 11 eV, the mean ε₂, smoothed by 0.1 eV, has peaks of 2.5 at 6.0 eV, 5.0 at 8.3 eV and 5.4 at 9.6 eV.", "The remaining notes are on the crystal's structure and ground state.", "The crystal's relaxation began in space group Pna2_1 with 20 atoms in the primitive cell, and ended within 0.03 Å of the higher symmetry of space group Pnma."]}, "run_times": {"this_property": ["HSE06 single point with band energies (20 atoms, 12 k-points, bands at 8 k-points): 20 s on 16 vCPUs (Intel Xeon).", "r²SCAN+rVV10 single point with independent-particle optics (20 atoms, 45 k-points, 162 bands, k·p interpolation between the k-points): 2.0 min on 4 vCPUs (Intel Xeon).", "r²SCAN+rVV10 single point with independent-particle optics (20 atoms, 45 k-points, 1 k-point for the optics, 48 empty bands): 70 s on 4 vCPUs (Intel Xeon).", "Together these used 18 vCPU-minutes."]}}